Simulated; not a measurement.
{"film": "amorphous In–Zn oxide (In:Zn = 2:1)", "defect": "one added H", "method": "Plane-wave PAW DFT in VASP 6.6.1, with the potentials In_d, Ga_d_GW, Zn, O and H, at 450 eV, in a periodic amorphous cell of about 72 metal atoms, made self-consistent at the one k-point (¼, ¼, ¼). Each run begins with a rough one in PBEsol, which in a charged cell gives a BRMIX warning, as it starts from neutral atoms. Every run is a single point at a structure that r²SCAN relaxed in our DFT code, in a cell that a learned potential had quenched. A defect's structure is a minimum from a search about one site. It needn't be the lowest there, nor its charge the stable one. The cell has one defect for about 100 O, and a uniform background cancels any charge. Its O are matched to the perfect film's by the least movement, which also names any vacant site, and a distance from the defect is from the nearest of that site and its H. r²SCAN and LAK are meta-GGAs, and HSE06 is a screened hybrid. A quadrupole coupling, as NMR sees it, is C_Q = eQV_zz/h, where V_zz is the largest principal value in size of the electric field gradient at the nucleus, with the atoms at rest and no spin. η is that tensor's asymmetry, from 0 to 1, and near 1 the sign of C_Q means little. Q is 2.85783 for ²H, −25.58 for ¹⁷O, 772 for ¹¹⁵In, 107 for ⁷¹Ga and 122 for ⁶⁷Zn, in mb (Pyykkö, Mol. Phys. 116, 1328, 2018), the last good to 8%. The cores are frozen, so their polarisation is left out. The atoms described are any H, any hydroxyl's O, the nearest metal to any H on metal and, where electrons are trapped, the nearby metal or pair of metals whose spheres gain most s electrons in r²SCAN. Beside an H, those must also match the metals that hold the electrons in our DFT code. If that leaves no O or no metal, the most changed one is added, which is that within 4 Å whose 1s level the defect moves most, up or down. In, Ga and Zn count as bonded to O within 2.65, 2.35 and 2.5 Å, and to H within 2.45, 2.2 and 2.25, and H to O within 1.3.", "film's_making": "The film is modelled by 8 cubic, periodic and stoichiometric cells of 168 atoms, with no surface and no hydrogen of their own. A learned potential cooled each from a melt, at 30 K/ps from 1,900 to 700 K, at no pressure. Most compositions were cooled more slowly, but those like this one then tend to crystallise. r²SCAN relaxed the cells to zero pressure, though a cube keeps a shear stress of about 1 GPa, and aged them: it put a vacancy (neutral, and +2) or a proton at each O, or a hydride beside each metal atom, relaxed, undid that and relaxed again, and kept any form that was over 0.04 eV lower with no O–O or metal–metal bond. A wider search can still find lower ones. A sputtered or ALD film isn't made so, and its structure may differ.", "known_errors": "Against PySCF's r²SCAN with all electrons in 11 small molecules, the gradients at In, Ga and Zn were on average 10 to 12% too small with the usual potentials, and 2 to 4% with semicore ones, which free the next s and p shells. With either they were about 4% too small at O, and 3% too large at H. In four cells of amorphous InGaZnO₄, semicore potentials raised In's by 10%, Ga's by 9% and Zn's by 4%. No value here is corrected for that. In five defects' cells with the usual potentials, a cutoff of 600 eV or four k-points moved an element's in r²SCAN by under 1% on average. No larger cell was tried, and no second code has repeated a film.", "lab_check": "Against seven measured couplings of Zn, Ga and O in crystalline oxides and hydroxides, r²SCAN's median miss was 20%, which misses our bar of 15%, LAK's 20% and HSE06's 18%. r²SCAN's were 20 to 26% too small at three Ga, 43% at the one Zn, and up to 17% too large at three O. With semicore potentials, which we tried afterwards, its median miss was 18%. We found none at In or H, or in a film.", "series": "Quadrupole couplings: added H atoms in amorphous In–Zn oxide (In:Zn = 2:1)", "cell": {"name": "cell 4, site 144", "atoms_with_no_defect": "In48 Zn24 O96", "side_Å": 13.02, "film's_density_g/cm³": 6.48}, "charge": "−1", "hydrogen_is": "a hydroxyl", "atoms_within_4_Å_of_the_defect_or_described_below,_by_their_numbers_in_this_cell,_xyz_in_Å": "H 168: 0.00 0.00 0.00; O 86: -0.24 -0.80 -0.49; O 111: -0.65 1.86 -0.58; In 11: -0.79 0.38 -2.26; In 16: 1.55 -2.02 -0.40; O 144: 2.35 1.09 -0.40; Zn 69: 1.09 2.51 -0.05; Zn 54: -0.97 -1.65 1.96; In 32: -2.20 1.40 1.03; O 80: -0.30 -0.11 2.86; O 91: 2.56 -1.16 1.31; O 132: 0.30 -2.96 1.15; O 103: 1.04 0.05 -3.25; In 46: 1.73 -0.70 3.18; O 97: -3.14 0.52 -1.92; O 99: -1.76 -1.40 -3.11; In 24: 2.92 0.79 -2.37; O 166: 1.82 2.91 1.80; O 106: 3.02 -1.38 -1.99; O 115: 0.93 -3.21 -2.07; In 40: 3.68 0.81 1.15; In 7: -3.26 -1.61 -1.51", "about_this_form": ["In r²SCAN this form's highest filled level lies over the conduction edge or within 0.3 eV of it, so in a larger cell the band may take its electrons.", "Its H is bonded as at charge +1, and metals nearby trap the two further electrons. Except in Ga-rich films with no In, such forms nearly always lie over their site's form at +1 in HSE06, even with the Fermi level at the conduction edge."], "nuclei": [{"nucleus": "²H of atom 168", "is": "a hydroxyl's H", "neighbours_(and_how_many_O_each_metal_has)": "nearest O at 0.972 and 2.06 Å; its O has In at 2.17 Å (6 O), In at 2.20 Å (6 O)", "C_Q_MHz": {"r²SCAN": 0.279, "LAK": 0.279, "HSE06": 0.281}, "η": {"r²SCAN": 0.04, "LAK": 0.04, "HSE06": 0.04}}, {"nucleus": "¹⁷O of atom 86", "is": "a hydroxyl's O", "neighbours_(and_how_many_O_each_metal_has)": "In at 2.17 Å (6 O), In at 2.20 Å (6 O); H at 0.972 Å", "from_the_defect_Å": 0.97, "in_the_perfect_film": "Zn at 1.93 Å (4 O), In at 2.06 Å (5 O), In at 2.14 Å (6 O)", "moved_from_there_Å": 2.14, "in_the_perfect_film_in_r²SCAN": {"C_Q_MHz": 5.75, "η": 0.45}, "C_Q_MHz": {"r²SCAN": -5.53, "LAK": -5.91, "HSE06": -5.49}, "η": {"r²SCAN": 0.55, "LAK": 0.47, "HSE06": 0.61}}, {"nucleus": "¹¹⁵In of atom 32", "is": "a metal with a share of the trapped electrons", "neighbours": "O at 2.09, 2.23, 2.28 and 2.32 Å; nearest metal Zn at 3.12 Å", "from_the_defect_Å": 2.8, "in_the_perfect_film": "O at 2.06, 2.08, 2.18, 2.23 and 2.38 Å; nearest metal Zn at 3.18 Å", "moved_from_there_Å": 0.13, "s_electrons_gained_in_r²SCAN": 0.14, "in_the_perfect_film_in_r²SCAN": {"C_Q_MHz": -316, "η": 0.61}, "C_Q_MHz": {"r²SCAN": -168, "LAK": -173, "HSE06": -178}, "η": {"r²SCAN": 0.81, "LAK": 0.82, "HSE06": 0.85}}], "other_atoms_within_4_Å": {"columns": "the atom (and its neighbours), its distance from the defect in Å, C_Q in MHz in the perfect film in r²SCAN, the same here in r²SCAN, LAK and HSE06, and η here in r²SCAN", "rows": ["O 111 (In2Zn2) 2.06 -2.97 2.55 2.41 2.50 0.04", "In 11 (6 O) 2.43 136 110 109 115 0.64", "In 16 (6 O) 2.58 -351 151 148 158 0.51", "O 144 (In2Zn, was In3Zn) 2.62 -2.21 4.40 4.06 4.66 0.57", "Zn 69 (4 O) 2.73 22.7 20.4 20.9 20.9 0.32", "Zn 54 (3 O, was 4 O) 2.75 16.8 31.8 31.9 31.5 0.71", "O 80 (In2Zn) 2.88 3.91 3.57 3.31 3.75 0.11", "O 91 (In4) 3.10 2.50 -2.28 -2.15 -2.38 0.92", "O 132 (InZn3) 3.19 -1.87 1.40 1.36 1.43 0.81", "O 103 (In3Zn) 3.41 2.26 -1.52 -1.38 -1.62 0.85", "In 46 (5 O) 3.69 -139 -156 -155 -162 0.32", "O 97 (In2Zn2, was In2Zn3) 3.72 1.84 -1.90 -1.79 -1.98 0.80", "O 99 (In3Zn) 3.83 3.07 2.10 2.03 2.20 0.53", "In 24 (6 O) 3.85 145 -177 -177 -188 0.65", "O 166 (In2Zn) 3.88 3.80 -4.03 3.81 -4.33 0.99", "O 106 (In4) 3.88 1.68 1.78 1.66 1.85 0.61", "O 115 (In2Zn, was In3Zn) 3.93 3.40 1.15 -1.03 1.27 0.98", "In 40 (5 O) 3.93 191 188 185 197 0.82", "In 7 (5 O, was 6 O) 3.94 84 270 264 283 0.06"]}, "run_times": ["r²SCAN ground state, with core levels and field gradients, in VASP, 2 runs (168 to 169 atoms): 707 to 738 s each on 16 vCPUs (AMD EPYC).", "LAK ground state, with core levels and field gradients, in VASP (169 atoms): 849 s on 16 vCPUs (AMD EPYC).", "HSE06 ground state, with core levels and field gradients, in VASP (169 atoms): 2,503 s on 16 vCPUs (Intel Xeon)."]}